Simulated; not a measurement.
{"formula": "NbV4N2", "space_group": "C2/m", "property": "optical response and colour of a metal", "method": {"name": "r²SCAN", "program": "dft", "known_error": "In our tests on 21 metals, its reflectance near 633 nm missed the measured one by 4 percentage points in the median, but by 19 to 28 in copper, TiN and AuAl₂, and in an earlier test by 38 in VN."}, "notes": ["The spectrum is that of independent particles, without local fields or spin–orbit coupling. The free electrons' damping isn't calculated, but taken as 0.1 eV. The transitions between bands are smeared by 0.1 eV, and their lifetimes, which would smooth peaks and dips, are left out.", "A reflectance is a flat surface's at normal incidence, and the colour is that of its mirror reflection in daylight. They and ε are means over polarisations. The film is free-standing and has that mean ε, and the sunlight is AM1.5G. The sphere is far smaller than the wavelength, and a value for a range is a mean over photon energy.", "The lowest plasmon is taken as the first energy at which ε₁ rises through zero with an ε₂ under 2, or under 5 if that zero is sharp. The strongest peak of energy loss can lie far higher. Over 8 eV ε₁ often grazes zero, so the plasmon can be many eV wide, and another zero could have counted. Its energy hasn't been tested against measurement."], "values": {"unscreened_plasma_energy_of_free_electrons_eV": 4.2, "least_unscreened_plasma_energy_over_polarisations_eV": 3.49, "polarisation_of_plasmon_and_onset": "in the direction in which the crystal conducts best", "lowest_plasmon_eV": 17.94, "interband_onset_eV": null, "reflectance_percent": {"450 nm": 57, "550 nm": 58, "633 nm": 59, "650 nm": 59}, "permittivity_at_633_nm": {"ε1": 0.09, "ε2": 29}, "interband_ε2": {"0.5 eV": 85, "0.75 eV": 59, "1 eV": 46, "1.25 eV": 38, "1.5 eV": 31, "2 eV": 28, "3 eV": 20, "5 eV": 9.2}, "colour_CIELAB": {"L*": 81, "a*": 1, "b*": 1, "C*": 2}, "sunlight_absorbed_by_an_opaque_piece_percent": 38, "daylight_through_a_10_nm_film_percent": 17, "width_of_hyperbolic_range_eV": 0.0, "absorption_of_a_small_sphere_in_water_um2_per_um3": {"400 to 700 nm": 11, "700 to 1350 nm": 4.1}, "mean_interband_ε2_from_800_to_2500_nm": 49}, "structure": {"cell": {"a": 4.923, "b": 2.908, "c": 11.475, "beta": 99.79}, "sites": [["Nb", "2a", 0, 0, 0], ["V", "4i", 0.2859, 0, 0.4041], ["V", "4i", 0.4536, 0, 0.7922], ["N", "4i", 0.0834, 0, 0.6936]], "relaxed_in": "r²SCAN", "starting_structure": "a calculated one from the Alexandria database"}, "ground_state": {"method": "r²SCAN", "program": "dft", "energy_above_hull_meV_per_atom": 96, "magnetic_order": "none"}, "notes_on_the_results": {"notes": ["The free electrons' plasma energy is 4.20 eV (4.7 at 3° from a, 4.3 along b and 3.5 nearly perpendicular to the ab plane). The plasmon is given for light polarised in the direction in which the crystal conducts best. That polarisation's ε₁ first rises through zero at 1.18 eV, but with an ε₂ of 36 that is too damped to count as a plasmon. The lowest zero that is sharp, or has little loss, is the plasmon at 17.94 eV.", "For light polarised in the direction in which the crystal conducts best, the ε₂ of the transitions between bands is already over 1 at 0.3 eV, the lowest energy that is looked at, so no onset is given. A clear window, in which it stays under 1 just above the plasmon, is looked for only where the plasmon lies under 5 eV.", "At 633 nm, by axis, ε is −4.1 + 28i along c, 1.8 + 28i along b and 2.5 + 30i perpendicular to the bc plane. Depending on the polarisation, the reflectance runs from 58 to 61%, a contrast of 4 points by the unrounded values.", "The absorption of a small sphere of it in water has no strong, clear peak between 0.5 and 5 eV, but rises to 56 μm² per μm³ by 5 eV. The sphere's plasmon needs ε₁ near −3.5 and a small ε₂.", "From 1.05 eV to 2.73 eV, ε₁ is negative for one polarisation and positive for another. But to count as hyperbolic it has to be larger in size than ε₂ in both, and no such range is 0.05 eV wide. Within that stretch it comes nearest at 1.24 eV, where ε is −7.3 + 38i along b and 4.8 + 40i at 31° from a."]}, "run_times": {"this_property": ["r²SCAN single point with independent-particle optics (7 atoms, 768 k-points, 192-point k-mesh for the optics, 92 bands, k·p interpolation between the k-points): 63 s on 4 vCPUs (AMD EPYC)."]}}